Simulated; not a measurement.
{"formula": "HfVTe4", "space_group": "P2/m", "property": "one free layer's structure and bands, and the energy to peel it off the crystal", "method": {"name": "r²SCAN+rVV10", "program": "dft", "known_error": "Layers with moments or a Hubbard U are all but untested against measurement, and in our tests of r²SCAN+rVV10 on others its exfoliation energies lay within the wide scatter of measurements for three crystals and 35% under the one measurement for a fourth, and of gapless layers only graphene has been compared, whose work function it put 0.3 eV too low."}, "notes": ["The layer's values leave out spin–orbit coupling.", "The free layer keeps the order of spins that it has within the crystal, and no other was tried.", "r²SCAN can give a metal moments that the real one lacks, so the layer's may be false, and so may the bands that it has with them.", "The shortest contact between the crystal's layers is Te–Te.", "The layer was relaxed with about 14 Å of vacuum between its images, keeping its symmetry, and wasn't tested for distortions or unstable vibrations. Its cell is converged to about 0.3% by its stress, with any steps made between relaxations in fixed cells.", "The space group and the ground state are the bulk crystal's, as are the sizes of the errors in the later notes, though their warnings about the method hold for the layer too.", "The remaining notes are on the crystal's structure and ground state.", "r²SCAN+rVV10 can give a metal moments that are too large, or that the real one lacks, and can choose the wrong order."], "caution": "Some of these results are doubtful; see the notes after them.", "values": {"exfoliation_energy_meV_per_Å2": 19.4, "exfoliation_energy_meV_per_atom": 81, "exfoliation_energy_from_a_better_stacking_meV_per_Å2": 22.2, "layer_band_gap_eV": 0.0, "layer_states_at_fermi_level_per_eV_per_atom": 0.33, "layer_work_function_eV": 5.22, "layer_magnetic_order": "ferromagnetic", "layer_net_moment_μB_per_formula_unit": 1.49, "layer_thickness_between_outermost_nuclei_Å": 3.57, "layer_strain_when_freed_percent": 0.0, "layer_spacing_in_the_crystal_Å": 6.96, "shortest_contact_between_layers_Å": 4.03}, "structure": {"free_layer": {"layer_group_in_its_standard_setting": "p2/m11", "cell": {"a": 3.795, "b": 6.611, "gamma": 90.0}, "columns": ["element", "x", "y", "height_Å", "moment_within_its_sphere_μB"], "atoms": [["Hf", 0.0, 0.0, 0.0, 0.03], ["V", 0.5, 0.5, 0.0, 1.73], ["Te", 0.5, 0.8256, -1.784, -0.05], ["Te", 0.0, 0.3453, -1.711, -0.11], ["Te", 0.0, 0.6547, 1.711, -0.11], ["Te", 0.5, 0.1744, 1.784, -0.05]], "relaxed_in": "r²SCAN+rVV10"}, "bulk_crystal": {"cell": {"a": 6.611, "b": 3.795, "c": 7.282, "beta": 107.13}, "sites": [["Hf", "1a", 0, 0, 0], ["V", "1e", 0.5, 0.5, 0], ["Te", "2m", 0.2649, 0, 0.7538], ["Te", "2n", 0.2574, 0.5, 0.2559]], "relaxed_in": "r²SCAN+rVV10", "starting_structure": "a calculated one from the Alexandria database"}}, "ground_state": {"method": "r²SCAN+rVV10", "program": "dft", "energy_above_hull_meV_per_atom": 79, "magnetic_order": "ferromagnetic", "kind_of_order_is_decided_in_this_method": false}, "notes_on_the_results": {"notes": ["By an estimate from runs of rigid layers, the crystal would gain 2.8 meV/Å² by sliding its layers to another stacking.", "The remaining notes are on the crystal's structure and ground state.", "The magnetic order is undecided, since the lowest states are too close to rank with confidence."]}, "run_times": {"this_property": ["r²SCAN+rVV10 single point, 11 runs (6 atoms, spin-polarised): from 25 s (135 k-points, cell with vacuum) to 3.3 min (1,350 k-points) on 16 vCPUs (Intel Xeon), summing to 17 min.", "r²SCAN+rVV10 relaxation in a fixed cell, 3 runs (6 atoms, 135 k-points, spin-polarised, cell with vacuum): from 30 s (5 steps) to 39 s (4 steps) on 16 vCPUs (Intel Xeon), summing to 1.8 min.", "r²SCAN+rVV10 single point with band energies (6 atoms, 135 k-points, bands at 162 k-points, spin-polarised, cell with vacuum): 38 s on 16 vCPUs (Intel Xeon).", "Together these used 5.1 vCPU-hours."]}}